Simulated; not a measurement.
{"formula": "PaCo2SiC", "space_group": "Cmcm", "property": "Bader charges", "method": {"name": "r²SCAN, with Bader's analysis of the density", "program": "our DFT code", "known_error": "In our tests on over 100 crystals, our DFT code's and VASP's mean charges of an element differed by 0.01 e in the median, and by about 0.3 e at most, in perchlorates, where our DFT code's match a calculation with all the electrons."}, "notes": ["A Bader charge is not an oxidation state: in a salt it's usually smaller, and in an alloy it also counts how the atoms share the space.", "Our own script averages the atoms' charges, and gives any maximum of the density on a bond between two like atoms of a non-metal or metalloid to those atoms.", "Electrons between the atoms, as in an electride, count as an atom's unless the density has a maximum there.", "The values leave out spin–orbit coupling.", "The remaining notes are on the crystal's structure and ground state.", "Few compounds of Pa have been made, so a missing competing phase is likelier than usual.", "r²SCAN puts the magnetic metals Cr, Fe and Co too low in energy beside many of their compounds, so one that has been made can seem unstable, most of all where that element is among its competing phases.", "A non-collinear magnetic order, of which none was calculated, may be lower.", "DFT can miss strong correlation in the 5f bands of protactinium, so the real states at the Fermi level may be quite different.", "r²SCAN can give a metal moments that are too large, or that the real one lacks, and can choose the wrong order."], "caution": "The crystal's structure or ground state is in some doubt; see the notes after the results.", "values": {"mean_charges_e": {"Pa": 1.95, "Co": -0.2, "Si": -0.1, "C": -1.45}, "mean_basin_volumes_Å3": {"Pa": 17.8, "Co": 11.8, "Si": 13.3, "C": 10.9}}, "structure": {"cell": {"a": 3.656, "b": 10.752, "c": 6.668}, "sites": [["Pa", "4c", 0, 0.4462, 0.25], ["Co", "8f", 0, 0.1676, 0.0534], ["Si", "4c", 0, 0.7237, 0.25], ["C", "4a", 0, 0, 0]], "relaxed_in": "r²SCAN", "starting_structure": "a calculated one from the Alexandria database"}, "ground_state": {"method": "r²SCAN", "program": "our DFT code", "energy_above_hull_meV_per_atom": 31, "magnetic_order": "antiferromagnetic", "kind_of_order_is_decided_in_this_method": false}, "notes_on_the_results": {"notes": ["The remaining notes are on the crystal's structure and ground state.", "The magnetic order is undecided, since the lowest states are too close to rank with confidence."]}, "run_times": {"this_property": ["Our DFT code, r²SCAN single point with Bader charges (20 atoms, 400 k-points, spin-polarised): 3.3 min on 16 vCPUs (Intel Xeon)."]}}